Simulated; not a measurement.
{"step": "SiIOCH3* → CH3O* + SiI*", "face": "ZrSi₂(021)", "about": "Part of a network of reactions for the thermal atomic layer deposition of ZrSi2 on itself. The slab was cut from the crystal at rev-vdW-DF2's lattice (a = 3.698, b = 14.789, c = 3.674 Å), and is 8.9 Å thick, with its lowest 56% of atoms held and Si outermost. In rev-vdW-DF2 it had the lowest surface energy, by only 2.8%, of 36 endings of 9 low-index faces that aren't polar, each in its smallest cell, at chemical potentials midway between those of the film's equilibria with its two neighbouring solids. In rev-vdW-DF2's tests of this slab with Cl, CO and an adatom, a finer k-mesh than the energies' moved an energy of adsorption by up to 0.02 eV (1.3%), a wider cell (where the site was the same) by 0.03 eV (2.3%), and more held layers by 0.10 eV (7.1%), where the percentages are of those energies' mean size. By rev-vdW-DF2's static energies this ending would take up more Si even at the film's Si-poor limit, so a lone fragment here binds to a face that would probably be partly covered.", "method": "Plane-wave PAW DFT in our DFT code. rev-vdW-DF2 made the structures and vibrations, from starts that learned potentials proposed, and r²SCAN+rVV10, optB88-vdW and RPBE are single points on those structures. optB88-vdW is close kin to rev-vdW-DF2, so their agreement shows little, and RPBE has no dispersion, so it binds large fragments too weakly. A star marks what is adsorbed. Each fragment is alone in its cell on a clean face, where a film that grows is crowded and rough. Energies are electronic, with no zero-point energy unless they say so. The slab is Zr18Si36, with its lowest 30 atoms held, in a cell of 0.92 nm² by 25 Å, with a dipole correction. Its k-mesh is 2×2 shifted for structures and 3×3 for energies, which are extrapolated from a Gaussian smearing of 0.2 eV. Each energy had a search for lower electronic states. rev-vdW-DF2's also tested for a magnet, and the other methods have spin only where it found one. Wavenumbers are with the slab held still, so by the reduced mass the stretch of a bond to one of its atoms is too low, by up to about half where that atom is much the lighter. Reactants and products are each at their lowest found, and apart, from runs that aren't among those timed here. Atoms count as bonded within 1.22 times the sum of their covalent radii plus 0.1 Å, and hollows of different stacking aren't told apart.", "search": "The learned potential PET-MAD began 18 scans and 40 guesses with the bonds half made, and refined the lowest, which it also tried at 24 other places. Another learned potential climbed from 32 copies of the lowest tops. DFT tried 3 of the lowest paths, and a lower one may exist. Moves between sites and conformers are taken to be faster than the step. One calculator jumped between all these structures, which is the likely cause of any warning on its trajectory's energy.", "known_errors": ["Against 15 barriers of small molecules on Ru, Rh, Ir and NiAl, derived from measurements (three are those of functionals that match molecular beams, one of them RPBE), the mean absolute error was 0.41 eV (46% of the mean size) in rev-vdW-DF2, 0.50 (55%) in r²SCAN+rVV10, 0.35 (39%) in optB88-vdW and 0.16 (18%) in RPBE. On average rev-vdW-DF2 put the 7 from the gas 0.56 eV (77%) too low, the 5 splittings on the surface 0.29 eV (31%) too low and the 3 recombinations 0.28 eV (22%) too high. In rev-vdW-DF2, 29 differences between them of over 0.2 eV (0.87 on average) were 58% off, and 86% had the right sign. So rev-vdW-DF2 missed our pass mark (0.2 eV and 25%, with differences under 50% off and 85% right in sign). RPBE met it. Trends between faces are barely tested. No measured case had a halogen, a precursor or a large ligand, or was on Mo or a silicide.", "A random 162 steps were searched again on PET-MAD alone, about three times as hard and from another seed. In rev-vdW-DF2 its top was over 0.1 eV lower (about 14% of a typical barrier) in 24, and that much higher in 11. Only 10 of the lower ones were converged saddles that lead to the products, and those were at most 0.5 eV lower.", "As a test of the program alone, VASP made r²SCAN+rVV10 single points on the same structures for 1099 steps of smaller fragments without spin. Its barriers differed from our DFT code's by a mean 0.004 eV (0.6% of their mean size), and by at most 0.03."], "outcome": "The top is a saddle that was converged on DFT's forces, with a negative curvature along its mode. DFT relaxations from its two sides gave the structures before and after it. Those could stop at 0.05 eV/Å, so either may be a shelf and no true minimum.", "top_above_the_reactants_eV": {"rev-vdW-DF2": 0.54, "r²SCAN+rVV10": 0.75, "optB88-vdW": 0.58, "RPBE": 0.81, "range": "0.27 eV, 40% of their mean size (0.21 eV without RPBE)"}, "reaction_energy_eV": {"rev-vdW-DF2": -0.79, "r²SCAN+rVV10": -0.8, "optB88-vdW": -0.71, "RPBE": -0.71, "range": "0.09 eV, 12% of their mean size (0.09 eV without RPBE)", "signs": "agree"}, "rates": {"about": "By transition-state theory, at kT/h over the highest in free energy of the top and the two sides, with no tunnelling, diffusion or count of equivalent paths. Where two fragments meet, a constant is per site, and is to be multiplied by both coverages. The adsorbate's atoms vibrate harmonically on a rigid slab, with imaginary modes and those under 50 cm⁻¹ raised to that, which understates the entropy of what is loosely bound.", "°C": [200, 300, 400], "forward": {"rev-vdW-DF2_zero_point_change_to_the_top_eV": -0.02, "rev-vdW-DF2_prefactor_over_the_top_at_300_°C_per_s": "7.4e+11", "log10_rate_constant_per_s": {"rev-vdW-DF2": [6.3, 7.3, 8.0], "r²SCAN+rVV10": [4.1, 5.5, 6.4], "optB88-vdW": [5.9, 7.0, 7.7], "RPBE": [3.4, 4.9, 6.0], "range": [2.9, 2.4, 2.0], "range_without_RPBE": [2.2, 1.8, 1.6]}}, "backward": {"rev-vdW-DF2_zero_point_change_to_the_top_eV": -0.01, "rev-vdW-DF2_prefactor_over_the_top_at_300_°C_per_s": "1.8e+12", "log10_rate_constant_per_s": {"rev-vdW-DF2": [-1.7, 0.7, 2.5], "r²SCAN+rVV10": [-4.0, -1.2, 0.8], "optB88-vdW": [-1.3, 1.1, 2.7], "RPBE": [-3.8, -1.0, 1.0], "range": [2.7, 2.3, 1.9], "range_without_RPBE": [2.7, 2.3, 1.9]}}}, "in_rev-vdW-DF2": {"apart": {"SiIOCH3*": "Si to 2 Si and 1 Zr", "CH3O*": "O to 1 Si and 1 Zr", "SiI*": "Si to 3 Si and 2 Zr"}, "along_the_path": {"before": {"eV_against_the_top_on_the_structures_mesh": -0.06, "parting_O5–Si6_Å": 1.91, "bonded": "O to 1 Si and 1 Zr; Si to 1 Si and 2 Zr"}, "top": {"eV_against_the_top_on_the_structures_mesh": 0.0, "parting_O5–Si6_Å": 2.38, "bonded": "O to 1 Si and 1 Zr; Si to 1 Si and 2 Zr"}, "after": {"eV_against_the_top_on_the_structures_mesh": -0.14, "parting_O5–Si6_Å": 3.71, "bonded": "O to 1 Si and 1 Zr; Si to 1 Si and 1 Zr"}}, "at_the_top": {"bonds_to_the_slab_Å": {"O5–Si(s)": [1.81], "O5–Zr(s)": [2.39], "Si6–Si(s)": [2.33], "Si6–Zr(s)": [2.67, 3.39]}, "own_bonds_Å": {"C1–H2": 1.1, "C1–H3": 1.1, "C1–H4": 1.1, "C1–O5": 1.46, "Si6–I7": 2.49}, "bader_charge_e": -0.9, "bader_charges_e": {"C1": 0.4, "H2": 0.04, "H3": 0.04, "H4": 0.04, "O5": -1.34, "Si6": 0.34, "I7": -0.42}, "work_function_eV": {"clean": 4.95, "with_it": 4.49}, "d_band_centre_of_the_bonded_atoms_when_clean_eV": 1.31, "largest_move_of_a_slab_atom_Å": 0.29, "wavenumbers_cm-1": "32i 23 34 79 111 130 161 221 235 276 375 417 919 1124 1140 1408 1422 1423 2928 3014 3051", "structure_Å": "C1 0.00 0.00 1.89; H2 0.60 0.86 1.56; H3 -0.85 0.34 2.49; H4 0.62 -0.70 2.46; O5 -0.53 -0.68 0.72; Si6 -2.06 -2.50 0.84; I7 -2.09 -2.60 3.33; Zr(s) -1.80 0.29 -1.06; Si(s) 0.54 -1.22 -0.64; Zr(s) -3.86 -2.74 -1.12; Si(s) -1.52 -4.34 -0.47"}}, "run_times": ["a search for a fragment's poses with the learned potential PET-MAD (61 atoms): 428 s on 16 vCPUs (Intel Xeon).", "a search for a step's saddles with the learned potential PET-MAD (61 atoms): 835 s on 16 vCPUs (AMD EPYC).", "rev-vdW-DF2 search for a saddle and its ends in our DFT code, with the learned potential PET-MAD choosing the steps (61 atoms): 331 s on 16 vCPUs (AMD EPYC).", "rev-vdW-DF2 relaxation of a slab in our DFT code (54 atoms): 18 s on 16 vCPUs (AMD EPYC).", "rev-vdW-DF2 single point on a slab in our DFT code, with a search for lower electronic states, 3 runs (54 to 61 atoms): 11 to 208 s each on 16 vCPUs (AMD EPYC).", "r²SCAN+rVV10 single point on a slab in our DFT code, with a search for lower electronic states, 2 runs (54 to 61 atoms): 78 to 105 s each on 16 vCPUs (AMD EPYC, Intel Xeon).", "optB88-vdW single point on a slab in our DFT code, with a search for lower electronic states, 2 runs (54 to 61 atoms): 27 to 50 s each on 16 vCPUs (AMD EPYC, Intel Xeon).", "RPBE single point on a slab in our DFT code, with a search for lower electronic states, 2 runs (54 to 61 atoms): 16 to 34 s each on 16 vCPUs (AMD EPYC, Intel Xeon).", "searches for saddles and their ends with a learned potential, and not DFT (61 atoms): 30 s on one shared H100.", "rev-vdW-DF2 force constants of an adsorbate by finite differences in our DFT code, 2 runs (61 atoms): 233 to 321 s each on 16 vCPUs (AMD EPYC, Intel Xeon)."]}